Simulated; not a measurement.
{"formula": "Sr3Rh2Pd2Sb4", "space_group": "P-3m1", "property": "Mössbauer parameters", "of": {"nucleus": "121Sb"}, "method": {"name": "r²SCAN+rVV10", "program": "dft", "known_error": "In our tests its isomer shifts missed 16 measured ones by 0.5 mm/s on average, and its quadrupole couplings missed 83 measured ones of various elements, three of them Sb's, by 10% in the median."}, "notes": ["The parameters are for atoms at rest. Velocities are for the γ ray of 37.13 keV. The coupling is eQVzz, for the ground level's tabulated quadrupole moment Q of −543 mb (Stone, IAEA, INDC(NDS)-0833, 2021). A site's number counts its element's sites in the structure's order.", "The isomer shift is against InSb, from the density at the nucleus by a straight line that is fitted to the measured shifts of 16 sites. In our tests that line put InSb itself at +0.47 mm/s, and not at zero. How well it ranks similar crystals hasn't been tested.", "Spin–orbit coupling is left out, which can move the gradients at and beside Sb. In our tests it moved some heavy elements' by next to nothing, and Bi's in Bi₂Se₃ by over half."], "caution": "Some of these results are doubtful; see the notes after them.", "structure": {"cell": {"a": 4.451, "c": 16.618}, "sites": [["Sr", "1a", 0, 0, 0], ["Sr", "2c", 0, 0, 0.2744], ["Rh", "2d", "1/3", "2/3", 0.4398], ["Pd", "2d", "1/3", "2/3", 0.8588], ["Sb", "2d", "1/3", "2/3", 0.1381], ["Sb", "2d", "1/3", "2/3", 0.5926]], "relaxed_in": "r²SCAN+rVV10", "starting_structure": "a calculated one from the Alexandria database"}, "values": {"sites": {"Sb1": {"isomer_shift_mm_per_s": 1.74, "quadrupole_coupling_mm_per_s": 5.01, "Vzz_1e21_V_per_m2": -11.4, "asymmetry": 0, "Vzz_axis": "along c"}, "Sb2": {"isomer_shift_mm_per_s": 1.15, "quadrupole_coupling_mm_per_s": 1.95, "Vzz_1e21_V_per_m2": -4.46, "asymmetry": 0, "Vzz_axis": "along c (towards a neighbouring Rh)"}}, "mean_isomer_shift_mm_per_s": 1.45}, "ground_state": {"method": "r²SCAN+rVV10", "program": "dft", "energy_above_hull_meV_per_atom": 82, "magnetic_order": "none"}, "notes_on_the_results": {"notes": ["At Sb1, a coarser mesh of k-points changes the quadrupole coupling by 0.33 mm/s.", "By Löwdin's projections, Sb1's valence shell holds 1.45 s and 3.77 p electrons, of which the p orbital along the axis of Vzz holds 1.40 electrons, and the two across it 1.18 each on average; Sb2's valence shell holds 1.53 s and 3.40 p electrons, of which the p orbital along the axis of Vzz holds 1.16 electrons, and the two across it 1.12 each on average. These counts move charge from anions to cations, so they compare only between sites with like neighbours, and to about 0.03 electron. In our tests such counts followed large changes of a gradient, but not always those of about 10%. In a few test crystals an s electron was worth about −19 mm/s of shift, and a p electron +1."]}, "run_times": {"this_property": ["r²SCAN+rVV10 single point with electric field gradients, 2 runs (11 atoms): 12 s (363 k-points) and 29 s (784 k-points) on 16 vCPUs.", "r²SCAN+rVV10 single point (11 atoms, 363 k-points): 29 s on 16 vCPUs (Intel Xeon).", "Together these used 19 vCPU-minutes."]}}